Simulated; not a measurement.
{"material": "monolayer MoSi₂N₄ on Sb(0001)", "family": "contacts to monolayer semiconductors", "design": {"channel": "MoSi2N4", "contact": "Sb", "face": null}, "system": "monolayer MoSi₂N₄ on Sb(0001)", "channel": "MoSi₂N₄", "contact": "Sb", "contact_structure": "arsenic type", "contact_face": "(0001)", "method": "One unstrained sheet on a slab of the contact, relaxed in r²SCAN+rVV10 by our DFT code, with 0.1 eV of Gaussian smearing, from a structure that the learned potential PET-MAD had chosen and relaxed. The free sheet's HSE06 band edges, with spin–orbit shifts from r²SCAN in VASP, are placed by the electrostatic potential at the sheet's innermost atoms. The values are the cells' weighted mean.", "check_against_measurements": {"summary": "Against published spectra of 18 monolayers on clean conductors (such as those of Bruix et al.), hole barriers were 0.20 eV off (root mean square, and 0.64 at worst), and the change from one channel to another 0.13 eV off, while three monolayer transistors' electron barriers (Xing et al. and Liu et al.) were 0.16 to 0.63 eV under the calculated ones. The change from one contact to another is much less sure: in those spectra it was 0.23 eV off, no better than predicting no change (0.20), and in devices, mostly of thicker flakes that were calculated as one sheet, it was 0.34 eV off against 0.42, a gain that rests on one laboratory's series, with only 5 of 14 large calculated changes measured at half their size or more. One more measured contact gave no result, as its relaxation didn't settle. A later comparison, with one spectrum each of MoSSe, WSSe, PtTe₂, phosphorene, arsenene and PbI₂ (such as that of Sakano et al.), was worse: their hole barriers were 0.38 eV off (0.73 for phosphorene), and a change of channel 0.41 eV, against 0.73 for predicting none. Beyond those, only the dichalcogenides of Mo and W, PtSe₂, InSe and GaSe were compared. The other properties, the metallic compounds and most of the other contacts weren't.", "properties": {"electron barrier": {"bar": "missed, with an error of 0.23 eV in a change of contact in spectra, against 0.20 for predicting no change, though it met the bar in devices and, over all the spectra, for a change of channel", "least_change_taken_as_resolved": "0.45 eV"}, "hole barrier": {"bar": "missed, with an error of 0.23 eV in a change of contact in spectra, against 0.20 for predicting no change, though it met the bar in devices and, over all the spectra, for a change of channel", "least_change_taken_as_resolved": "0.45 eV"}}, "failed": {"a barrier's change between two contacts, against spectra": "an error in a change of 0.23 eV, against a bar of 0.40 and 0.20 for predicting no change, though it beat that against devices"}}, "limits": "This is an ideal, clean and static contact to an undoped sheet, unlike a metal that is evaporated straight onto one. The free sheet's edges are moved rigidly, which leaves out the contact's screening of the gap and the mixing of their states. Barriers read from transistors can be far lower. Only pure Fe, Co and Ni have spin, and no charge density wave is looked for, though a contact's free top layer can relax into one. The sheet can shift one thin slab's work function by up to about 0.3 eV.", "definitions": "The electron barrier is the sheet's conduction edge less the Fermi level, and the hole barrier the Fermi level less its valence edge. The spacing is between the two facing planes of atoms. The work of separation parts the two without letting either relax.", "free_sheet": {"structure": "MoSi₂N₄ type (α₁)", "lattice_A": [2.889, 2.889], "ionisation_energy_eV": 5.873, "electron_affinity_eV": 3.496}, "values": {"electron_barrier_eV": 0.595, "hole_barrier_eV": 1.782, "work_function_of_slab_underside_eV": 4.291, "vacuum_level_change_on_adding_sheet_eV": -0.208, "rigid_work_of_separation_J_per_m2": 0.242, "spacing_between_outer_planes_A": 3.558}, "cells": [{"contact_thickness": "6 planes", "contact_strains": [0.0015, 0.0015], "area_A2": 65.07, "weight": 0.5, "values": {"electron_barrier_eV": 0.583, "hole_barrier_eV": 1.794, "work_function_of_slab_underside_eV": 4.283, "vacuum_level_change_on_adding_sheet_eV": -0.212, "rigid_work_of_separation_J_per_m2": 0.241, "spacing_between_outer_planes_A": 3.542}, "largest_force_eV_per_A": 0.02, "structure_from_learned_potential": {"cell_A": [[8.668, 0.0, 0.0], [-4.334, 7.507, 0.0], [0.0, 0.0, 33.675]], "symbols": ["Mo", "N", "Si", "N", "N", "Si", "N", "Mo", "N", "Si", "N", "N", "Si", "N", "Mo", "N", "Si", "N", "N", "Si", "N", "Mo", "N", "Si", "N", "N", "Si", "N", "Mo", "N", "Si", "N", "N", "Si", "N", "Mo", "N", "Si", "N", "N", "Si", "N", "Mo", "N", "Si", "N", "N", "Si", "N", "Mo", "N", "Si", "N", "N", "Si", "N", "Mo", "N", "Si", "N", "N", "Si", "N", "Sb", "Sb", "Sb", "Sb", "Sb", "Sb", "Sb", "Sb", "Sb", "Sb", "Sb", "Sb", "Sb", "Sb", "Sb", "Sb", "Sb", "Sb", "Sb", "Sb", "Sb", "Sb", "Sb", "Sb"], "positions_A": [[0.671, 7.028, 23.174], [0.671, 8.697, 24.435], [0.671, 8.695, 26.17], [2.116, 7.861, 26.675], [0.671, 8.698, 21.913], [0.673, 8.697, 20.18], [2.118, 7.862, 19.677], [-0.772, 9.53, 23.176], [-0.774, 11.198, 24.435], [-0.774, 11.197, 26.17], [0.671, 10.364, 26.674], [-0.772, 11.199, 21.913], [-0.772, 11.2, 20.18], [0.671, 10.364, 19.672], [-2.218, 12.031, 23.174], [-2.219, 13.7, 24.435], [-2.219, 13.699, 26.17], [-0.774, 12.866, 26.675], [-2.219, 13.701, 21.913], [-2.216, 13.702, 20.185], [-0.772, 12.868, 19.677], [3.561, 7.027, 23.174], [3.559, 8.697, 24.435], [3.56, 8.695, 26.17], [5.005, 7.861, 26.675], [3.559, 8.698, 21.913], [3.562, 8.697, 20.181], [5.01, 7.865, 19.688], [2.116, 9.53, 23.173], [2.115, 11.198, 24.434], [2.115, 11.197, 26.169], [3.56, 10.364, 26.674], [2.115, 11.199, 21.905], [2.118, 11.199, 20.169], [3.565, 10.364, 19.672], [0.672, 12.031, 23.173], [0.671, 13.7, 24.435], [0.671, 13.699, 26.17], [2.116, 12.866, 26.674], [0.671, 13.7, 21.913], [0.673, 13.702, 20.181], [2.118, 12.87, 19.672], [6.45, 7.026, 23.176], [6.449, 8.696, 24.436], [6.449, 8.695, 26.17], [7.894, 7.861, 26.675], [6.449, 8.697, 21.923], [6.452, 8.697, 20.196], [7.894, 7.864, 19.687], [5.004, 9.53, 23.176], [5.004, 11.198, 24.435], [5.005, 11.197, 26.17], [6.45, 10.364, 26.675], [5.003, 11.199, 21.913], [5.007, 11.2, 20.181], [6.452, 10.362, 19.687], [3.56, 12.031, 23.173], [3.559, 13.7, 24.435], [3.56, 13.699, 26.17], [5.005, 12.866, 26.675], [3.559, 13.7, 21.913], [3.563, 13.702, 20.181], [5.008, 12.868, 19.676], [4.342, -0.014, 16.249], [2.162, 3.76, 16.251], [-0.02, -0.015, 16.249], [-2.171, 3.748, 16.232], [4.327, 4.997, 14.732], [6.497, 1.24, 14.731], [0.0, 4.998, 14.732], [2.162, 1.242, 14.764], [2.167, 6.256, 12.397], [4.334, 2.502, 12.397], [-2.167, 6.256, 12.397], [0.0, 2.502, 12.397], [-2.167, 3.753, 10.898], [-4.334, 7.507, 10.898], [2.167, 3.753, 10.898], [0.0, 7.507, 10.898], [4.334, 5.004, 8.5], [6.501, 1.251, 8.5], [0.0, 5.004, 8.5], [2.167, 1.251, 8.5], [0.0, 2.502, 7.0], [-2.167, 6.256, 7.0], [4.334, 2.502, 7.0], [2.167, 6.256, 7.0]]}, "structure_after_dft": {"cell_A": [[8.668, 0.0, 0.0], [-4.334, 7.507, 0.0], [0.0, 0.0, 33.675]], "symbols": ["Mo", "N", "Si", "N", "N", "Si", "N", "Mo", "N", "Si", "N", "N", "Si", "N", "Mo", "N", "Si", "N", "N", "Si", "N", "Mo", "N", "Si", "N", "N", "Si", "N", "Mo", "N", "Si", "N", "N", "Si", "N", "Mo", "N", "Si", "N", "N", "Si", "N", "Mo", "N", "Si", "N", "N", "Si", "N", "Mo", "N", "Si", "N", "N", "Si", "N", "Mo", "N", "Si", "N", "N", "Si", "N", "Sb", "Sb", "Sb", "Sb", "Sb", "Sb", "Sb", "Sb", "Sb", "Sb", "Sb", "Sb", "Sb", "Sb", "Sb", "Sb", "Sb", "Sb", "Sb", "Sb", "Sb", "Sb", "Sb", "Sb"], "positions_A": [[0.664, 7.02, 23.182], [0.664, 8.688, 24.428], [0.663, 8.688, 26.162], [2.108, 7.854, 26.658], [0.665, 8.689, 21.939], [0.664, 8.689, 20.205], [2.109, 7.855, 19.706], [-0.78, 9.523, 23.185], [-0.781, 11.191, 24.428], [-0.781, 11.19, 26.162], [0.663, 10.356, 26.658], [-0.78, 11.191, 21.938], [-0.78, 11.191, 20.204], [0.663, 10.356, 19.705], [-2.225, 12.025, 23.182], [-2.226, 13.692, 24.427], [-2.226, 13.692, 26.162], [-0.782, 12.858, 26.658], [-2.225, 13.693, 21.936], [-2.225, 13.693, 20.201], [-0.779, 12.859, 19.706], [3.553, 7.02, 23.183], [3.552, 8.688, 24.428], [3.552, 8.688, 26.163], [4.997, 7.854, 26.659], [3.553, 8.689, 21.939], [3.554, 8.689, 20.206], [5.001, 7.856, 19.721], [2.108, 9.523, 23.183], [2.108, 11.19, 24.427], [2.108, 11.19, 26.162], [3.552, 10.356, 26.658], [2.109, 11.191, 21.935], [2.109, 11.191, 20.198], [3.556, 10.356, 19.707], [0.664, 12.024, 23.183], [0.663, 13.692, 24.428], [0.663, 13.692, 26.163], [2.108, 12.858, 26.658], [0.664, 13.692, 21.939], [0.665, 13.693, 20.206], [2.109, 12.862, 19.707], [6.442, 7.02, 23.185], [6.442, 8.688, 24.429], [6.442, 8.688, 26.164], [7.887, 7.854, 26.659], [6.443, 8.689, 21.945], [6.443, 8.689, 20.214], [7.885, 7.856, 19.719], [4.997, 9.523, 23.185], [4.998, 11.191, 24.428], [4.997, 11.19, 26.162], [6.442, 10.356, 26.659], [4.997, 11.191, 21.939], [4.998, 11.191, 20.205], [6.443, 10.354, 19.718], [3.553, 12.024, 23.183], [3.553, 13.692, 24.428], [3.553, 13.692, 26.163], [4.997, 12.858, 26.658], [3.553, 13.692, 21.939], [3.554, 13.693, 20.206], [4.998, 12.859, 19.706], [4.346, -0.004, 16.167], [2.168, 3.766, 16.168], [-0.012, -0.005, 16.165], [-2.168, 3.753, 16.173], [4.337, 5.002, 14.655], [6.5, 1.256, 14.653], [-0.002, 5.003, 14.658], [2.167, 1.252, 14.677], [2.167, 6.256, 12.356], [4.334, 2.502, 12.356], [-2.167, 6.256, 12.356], [0.0, 2.502, 12.356], [-2.167, 3.753, 10.862], [-4.334, 7.507, 10.862], [2.167, 3.753, 10.862], [0.0, 7.507, 10.862], [4.334, 5.004, 8.555], [6.501, 1.251, 8.555], [0.0, 5.004, 8.555], [2.167, 1.251, 8.555], [0.0, 2.502, 7.048], [-2.167, 6.256, 7.048], [4.334, 2.502, 7.048], [2.167, 6.256, 7.048]]}}, {"contact_thickness": "8 planes", "contact_strains": [0.0015, 0.0015], "area_A2": 65.07, "weight": 0.5, "values": {"electron_barrier_eV": 0.608, "hole_barrier_eV": 1.769, "work_function_of_slab_underside_eV": 4.299, "vacuum_level_change_on_adding_sheet_eV": -0.204, "rigid_work_of_separation_J_per_m2": 0.243, "spacing_between_outer_planes_A": 3.574}, "largest_force_eV_per_A": 0.035, "structure_from_learned_potential": {"cell_A": [[8.668, 0.0, 0.0], [-4.334, 7.507, 0.0], [0.0, 0.0, 37.561]], "symbols": ["Mo", "N", "Si", "N", "N", "Si", "N", "Mo", "N", "Si", "N", "N", "Si", "N", "Mo", "N", "Si", "N", "N", "Si", "N", "Mo", "N", "Si", "N", "N", "Si", "N", "Mo", "N", "Si", "N", "N", "Si", "N", "Mo", "N", "Si", "N", "N", "Si", "N", "Mo", "N", "Si", "N", "N", "Si", "N", "Mo", "N", "Si", "N", "N", "Si", "N", "Mo", "N", "Si", "N", "N", "Si", "N", "Sb", "Sb", "Sb", "Sb", "Sb", "Sb", "Sb", "Sb", "Sb", "Sb", "Sb", "Sb", "Sb", "Sb", "Sb", "Sb", "Sb", "Sb", "Sb", "Sb", "Sb", "Sb", "Sb", "Sb", "Sb", "Sb", "Sb", "Sb", "Sb", "Sb", "Sb", "Sb"], "positions_A": [[0.675, 7.029, 27.061], [0.674, 8.698, 28.322], [0.674, 8.697, 30.056], [2.119, 7.863, 30.561], [0.675, 8.7, 25.799], [0.677, 8.699, 24.067], [2.122, 7.864, 23.564], [-0.768, 9.532, 27.063], [-0.77, 11.2, 28.322], [-0.77, 11.199, 30.056], [0.675, 10.365, 30.56], [-0.768, 11.201, 25.799], [-0.768, 11.202, 24.067], [0.675, 10.366, 23.559], [-2.214, 12.033, 27.061], [-2.215, 13.702, 28.322], [-2.215, 13.701, 30.056], [-0.77, 12.868, 30.561], [-2.215, 13.703, 25.8], [-2.212, 13.703, 24.072], [-0.768, 12.87, 23.564], [3.565, 7.029, 27.061], [3.563, 8.698, 28.322], [3.563, 8.697, 30.056], [5.008, 7.863, 30.561], [3.563, 8.7, 25.8], [3.566, 8.699, 24.068], [5.014, 7.867, 23.575], [2.12, 9.532, 27.06], [2.119, 11.2, 28.32], [2.119, 11.199, 30.055], [3.564, 10.365, 30.56], [2.119, 11.201, 25.792], [2.122, 11.202, 24.055], [3.569, 10.366, 23.559], [0.676, 12.033, 27.06], [0.674, 13.702, 28.322], [0.674, 13.701, 30.056], [2.119, 12.867, 30.56], [0.675, 13.702, 25.8], [0.677, 13.704, 24.068], [2.122, 12.873, 23.559], [6.454, 7.028, 27.063], [6.453, 8.698, 28.323], [6.453, 8.697, 30.057], [7.898, 7.863, 30.561], [6.453, 8.699, 25.81], [6.456, 8.699, 24.082], [7.898, 7.867, 23.574], [5.008, 9.532, 27.063], [5.007, 11.2, 28.322], [5.008, 11.199, 30.056], [6.453, 10.366, 30.561], [5.007, 11.201, 25.799], [5.011, 11.202, 24.068], [6.456, 10.365, 23.574], [3.563, 12.033, 27.06], [3.563, 13.702, 28.322], [3.563, 13.701, 30.056], [5.009, 12.868, 30.561], [3.563, 13.702, 25.8], [3.566, 13.704, 24.068], [5.012, 12.87, 23.563], [4.341, -0.013, 20.137], [2.162, 3.76, 20.139], [-0.02, -0.014, 20.137], [-2.171, 3.748, 20.119], [4.326, 4.998, 18.616], [6.497, 1.241, 18.615], [0.0, 4.998, 18.616], [2.162, 1.243, 18.646], [2.167, 6.256, 16.289], [4.334, 2.502, 16.289], [-2.167, 6.256, 16.289], [0.0, 2.502, 16.289], [-2.167, 3.753, 14.793], [-4.334, 7.507, 14.793], [2.167, 3.753, 14.793], [0.0, 7.507, 14.793], [4.334, 5.004, 12.366], [6.501, 1.251, 12.366], [0.0, 5.004, 12.366], [2.167, 1.251, 12.366], [0.0, 2.502, 10.867], [-2.167, 6.256, 10.867], [4.334, 2.502, 10.867], [2.167, 6.256, 10.867], [-2.167, 3.753, 8.503], [-4.334, 7.507, 8.503], [2.167, 3.753, 8.503], [0.0, 7.507, 8.503], [2.167, 1.251, 7.0], [0.0, 5.004, 7.0], [6.501, 1.251, 7.0], [4.334, 5.004, 7.0]]}, "structure_after_dft": {"cell_A": [[8.668, 0.0, 0.0], [-4.334, 7.507, 0.0], [0.0, 0.0, 37.561]], "symbols": ["Mo", "N", "Si", "N", "N", "Si", "N", "Mo", "N", "Si", "N", "N", "Si", "N", "Mo", "N", "Si", "N", "N", "Si", "N", "Mo", "N", "Si", "N", "N", "Si", "N", "Mo", "N", "Si", "N", "N", "Si", "N", "Mo", "N", "Si", "N", "N", "Si", "N", "Mo", "N", "Si", "N", "N", "Si", "N", "Mo", "N", "Si", "N", "N", "Si", "N", "Mo", "N", "Si", "N", "N", "Si", "N", "Sb", "Sb", "Sb", "Sb", "Sb", "Sb", "Sb", "Sb", "Sb", "Sb", "Sb", "Sb", "Sb", "Sb", "Sb", "Sb", "Sb", "Sb", "Sb", "Sb", "Sb", "Sb", "Sb", "Sb", "Sb", "Sb", "Sb", "Sb", "Sb", "Sb", "Sb", "Sb"], "positions_A": [[0.668, 7.022, 27.064], [0.668, 8.69, 28.309], [0.667, 8.69, 30.044], [2.112, 7.856, 30.539], [0.669, 8.691, 25.82], [0.668, 8.691, 24.086], [2.113, 7.857, 23.587], [-0.776, 9.525, 27.066], [-0.777, 11.193, 28.309], [-0.777, 11.192, 30.044], [0.667, 10.358, 30.539], [-0.776, 11.193, 25.82], [-0.776, 11.193, 24.086], [0.667, 10.358, 23.587], [-2.221, 12.027, 27.064], [-2.222, 13.694, 28.308], [-2.222, 13.694, 30.043], [-0.778, 12.86, 30.539], [-2.221, 13.695, 25.817], [-2.221, 13.695, 24.082], [-0.775, 12.861, 23.587], [3.557, 7.022, 27.064], [3.556, 8.69, 28.309], [3.556, 8.69, 30.044], [5.001, 7.856, 30.54], [3.557, 8.691, 25.82], [3.558, 8.691, 24.087], [5.005, 7.858, 23.601], [2.112, 9.525, 27.064], [2.112, 11.192, 28.308], [2.112, 11.192, 30.043], [3.556, 10.358, 30.539], [2.113, 11.193, 25.816], [2.113, 11.193, 24.08], [3.56, 10.358, 23.588], [0.668, 12.026, 27.064], [0.667, 13.694, 28.309], [0.667, 13.694, 30.044], [2.112, 12.86, 30.539], [0.668, 13.694, 25.821], [0.669, 13.695, 24.087], [2.113, 12.863, 23.589], [6.446, 7.022, 27.066], [6.446, 8.69, 28.31], [6.446, 8.69, 30.045], [7.891, 7.856, 30.54], [6.447, 8.691, 25.826], [6.447, 8.691, 24.096], [7.889, 7.858, 23.6], [5.001, 9.525, 27.066], [5.002, 11.193, 28.309], [5.001, 11.192, 30.044], [6.446, 10.358, 30.54], [5.001, 11.193, 25.82], [5.002, 11.193, 24.086], [6.447, 10.356, 23.599], [3.557, 12.026, 27.064], [3.557, 13.694, 28.309], [3.557, 13.694, 30.044], [5.001, 12.86, 30.54], [3.557, 13.694, 25.82], [3.558, 13.695, 24.087], [5.002, 12.861, 23.587], [4.345, -0.003, 20.016], [2.168, 3.765, 20.018], [-0.01, -0.005, 20.014], [-2.166, 3.753, 20.022], [4.338, 5.002, 18.507], [6.501, 1.256, 18.505], [-0.002, 5.004, 18.509], [2.168, 1.252, 18.527], [2.167, 6.256, 16.21], [4.334, 2.502, 16.21], [-2.167, 6.256, 16.21], [0.0, 2.502, 16.21], [-2.167, 3.753, 14.711], [-4.334, 7.507, 14.711], [2.167, 3.753, 14.711], [0.0, 7.507, 14.711], [4.334, 5.004, 12.418], [6.501, 1.251, 12.418], [0.0, 5.004, 12.418], [2.167, 1.251, 12.418], [0.0, 2.502, 10.92], [-2.167, 6.256, 10.92], [4.334, 2.502, 10.92], [2.167, 6.256, 10.92], [-2.167, 3.753, 8.615], [-4.334, 7.507, 8.615], [2.167, 3.753, 8.615], [0.0, 7.507, 8.615], [2.167, 1.251, 7.109], [0.0, 5.004, 7.109], [6.501, 1.251, 7.109], [4.334, 5.004, 7.109]]}}], "run_times": ["starting structure from the learned potential PET-MAD, 2 runs (87 to 95 atoms): 72 s each on 16 vCPUs (AMD EPYC).", "r²SCAN+rVV10 relaxation in our DFT code, 2 runs (87 to 95 atoms): 333 to 1,119 s each on 16 vCPUs (AMD EPYC, Intel Xeon).", "r²SCAN+rVV10 single point in our DFT code, 2 runs (87 to 95 atoms): 117 to 138 s each on 60 vCPUs (AMD EPYC).", "r²SCAN+rVV10 single points on the whole and its two parts in our DFT code, 2 runs (87 to 95 atoms): 124 to 282 s each on 16 vCPUs (AMD EPYC)."]}